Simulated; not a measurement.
{"formula": "Ca4Al6CrO16", "space_group": "I-4", "property": "spin–orbit splittings at the band edges", "method": {"name": "r²SCAN with spin–orbit coupling", "program": "dft", "known_error": "In our tests on 11 semiconductors with no atom heavier than tellurium, r²SCAN's split-off energies were typically 5% under the measured ones (in Carrier and Wei, arXiv:cond-mat/0403409), while its gaps are usually too narrow, and its spin splittings have had only one test against measurement (Sakano et al., arXiv:1205.3005)."}, "notes": ["The bands, and so the gap, were made self-consistent with spin–orbit coupling, with no atom moved.", "The remaining notes are on the crystal's structure and ground state.", "In a chromate or an alkali metal's vanadate, the gap in r²SCAN can be too wide, as four were by 15 to 23% in our tests."], "structure": {"cell": {"a": 9.233, "c": 9.385}, "sites": [["Ca", "8g", 0.2078, 0.2608, 0.0246], ["Al", "2a", 0, 0, 0], ["Al", "2b", 0, 0, 0.5], ["Al", "8g", 0.0142, 0.2482, 0.7449], ["Cr", "2c", 0, 0.5, 0.25], ["O", "8g", -0.0135, 0.6446, 0.1493], ["O", "8g", 0.0229, 0.8419, 0.9042], ["O", "8g", 0.0692, 0.1484, 0.5963], ["O", "8g", 0.1481, 0.6647, 0.7039]], "relaxed_in": "r²SCAN", "starting_structure": "a calculated one from the Materials Project"}, "values": {"r²SCAN_gap_without_the_coupling_eV": 3.0, "r²SCAN_gap_with_the_coupling_eV": 3.0, "valence_top_at": "Γ", "conduction_bottom_at": "Γ", "valence_spin_splitting_meV": 0, "valence_spin_splitting_coefficient_α_eV_Å": "under 0.05", "conduction_spin_splitting_meV": 0, "conduction_spin_splitting_coefficient_α_eV_Å": "under 0.05"}, "ground_state": {"method": "r²SCAN", "program": "dft", "energy_above_hull_meV_per_atom": 22, "magnetic_order": "none"}, "notes_on_the_results": {"notes": ["Without the coupling, neither edge is a threefold level that lies clear of the other bands, so no split-off energy is given.", "Spins at the valence edge: the band's two branches lie within 1 meV of each other. Near Γ they have no splitting that is linear in k, or one with a coefficient under 0.05 eV Å.", "Spins at the conduction edge: the band's two branches lie within 1 meV of each other. Near Γ they have no splitting that is linear in k, or one with a coefficient under 0.05 eV Å."]}, "run_times": {"this_property": ["r²SCAN+SOC single point with band energies (27 atoms, 3×3×3 k-mesh, with a search for the band edges over many further k-points): 76 s on 16 vCPUs (AMD EPYC)."]}}